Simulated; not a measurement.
{"formula": "Y6SbAs3P2", "space_group": "C2/m", "property": "optical response and colour of a metal", "method": {"name": "r²SCAN", "program": "dft", "known_error": "In our tests on 21 metals, its reflectance near 633 nm missed the measured one by 4 percentage points in the median, but by 19 to 28 in copper, TiN and AuAl₂, and in an earlier test by 38 in VN."}, "notes": ["The spectrum is that of independent particles, without local fields or spin–orbit coupling. The free electrons' damping isn't calculated, but taken as 0.1 eV. The transitions between bands are smeared by 0.1 eV, and their lifetimes, which would smooth peaks and dips, are left out.", "A reflectance is a flat surface's at normal incidence, and the colour is that of its mirror reflection in daylight. They and ε are means over polarisations. The film is free-standing and has that mean ε, and the sunlight is AM1.5G. The sphere is far smaller than the wavelength, and a value for a range is a mean over photon energy.", "The lowest plasmon is taken as the first energy at which ε₁ rises through zero with an ε₂ under 2, or under 5 if that zero is sharp. The strongest peak of energy loss can lie far higher. Over 8 eV ε₁ often grazes zero, so the plasmon can be many eV wide, and another zero could have counted. Its energy hasn't been tested against measurement."], "structure": {"cell": {"a": 18, "b": 4.125, "c": 8.285, "beta": 103.17}, "sites": [["Y", "4i", 0.1694, 0, 0.5801], ["Y", "4i", 0.1723, 0, 0.0916], ["Y", "4i", 0.4974, 0, 0.7361], ["Sb", "2a", 0, 0, 0], ["As", "2c", 0, 0, 0.5], ["As", "4i", 0.3347, 0, 0.1683], ["P", "4i", 0.332, 0, 0.6641]], "relaxed_in": "r²SCAN", "starting_structure": "a calculated one from the Alexandria database"}, "values": {"unscreened_plasma_energy_of_free_electrons_eV": 1.77, "polarisation_of_plasmon_and_onset": "none, as they are those of the mean ε", "lowest_plasmon_eV": 16.04, "interband_onset_eV": null, "reflectance_percent": {"450 nm": 35, "550 nm": 35, "633 nm": 37, "650 nm": 37}, "permittivity_at_633_nm": {"ε1": 8.1, "ε2": 10}, "interband_ε2": {"0.5 eV": 2.6, "0.75 eV": 1.4, "1 eV": 6.6, "1.25 eV": 11, "1.5 eV": 12, "2 eV": 10, "3 eV": 9.6, "5 eV": 9.1}, "colour_CIELAB": {"L*": 66, "a*": 1, "b*": 0, "C*": 1}, "sunlight_absorbed_by_an_opaque_piece_percent": 63, "daylight_through_a_10_nm_film_percent": 40, "width_of_hyperbolic_range_eV": 0.0, "absorption_of_a_small_sphere_in_water_um2_per_um3": {"400 to 700 nm": 12, "700 to 1350 nm": 4.2}, "mean_interband_ε2_from_800_to_2500_nm": 6.8}, "ground_state": {"method": "r²SCAN", "program": "dft", "energy_above_hull_meV_per_atom": 30, "magnetic_order": "none"}, "notes_on_the_results": {"notes": ["The mean ε₁ first rises through zero at 0.51 eV, but with an ε₂ of 4.8 that is too damped to count as a plasmon. With such a loss a zero counts only if its width is under a fifth of its energy, and this one's width is 0.15 eV, which depends on the assumed damping. The lowest zero that is sharp, or has little loss, is the plasmon at 16.04 eV.", "Up to 8 eV, the mean ε₂ of the transitions between bands has local peaks of 12 at 1.5 eV and 8.1 at 7.7 eV. It is already over 1 at 0.3 eV, the lowest energy that is looked at, so no onset is given. A clear window, in which it stays under 1 just above the plasmon, is looked for only where the plasmon lies under 5 eV.", "The absorption of a small sphere of it in water has no strong, clear peak between 0.5 and 5 eV, but rises to 44 μm² per μm³ by 5 eV. The sphere's plasmon needs ε₁ near −3.5 and a small ε₂."]}, "run_times": {"this_property": ["r²SCAN single point with independent-particle optics (12 atoms, 240 k-points, 120-point k-mesh for the optics, 182 bands, k·p interpolation between the k-points): 43 s on 16 vCPUs (AMD EPYC)."]}}